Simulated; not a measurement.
{"material": "amorphous Al₂O₃ on Si₃Ge", "family": "amorphous insulators on silicon, germanium and other cubic channels", "design": {"channel": "Si3Ge", "host": "Al", "guest": null, "share": 0.2, "nitrogen": 0}, "what": "one periodic stack of amorphous Al₂O₃ and Si₃Ge(001), with two interfaces", "formula": "Al56Ge24O100Si64", "method": "A stack is periodic, with two abrupt interfaces on Si₃Ge(001), and has no native oxide, interlayer, hydrogen or fixed charge. The insulator has just enough extra anions to take the electrons of the faces' cut bonds. The channel is an unstrained, ordered cell of eight atoms, and not a random alloy. The insulator was melted and quenched between the faces by the learned potential PET-MAD, with every mass set to 25 u, under restraints that keep the channel whole, its back bonds free of anions, the anions apart and the film unpolarised. Then r²SCAN relaxed it for up to about eight steps at one k-point, with the channel's inner planes held, and lined up the two sides by the potentials at their atoms. The insulator's edges are medians over 6 cells of the glass alone, which PET-MAD quenched and r²SCAN relaxed. They are from PBE0 with 1/ε∞ of exact exchange, in one snapshot of PET-MAD's zero-point and 300 K vibrations. The channel's edges are HSE06's at r²SCAN's lattice, with the valence edge raised as spin–orbit coupling raises r²SCAN's. The code is our DFT code, but for the channel's lattice and spin–orbit shift and the glass's ε∞, which are VASP's.", "check_against_measurements": {"summary": "This method failed its check, against internal photoemission from one group on 12 channels and photoemission from seven groups on silicon. Between channels, a change in the insulator's conduction edge over the channel's valence edge was 0.68 eV off (root mean square), where 0.5 was allowed and predicting no change gives 0.70. A change of insulator was 0.69 eV off for electrons, against 0.64, and 0.87 for holes, against 0.92. Without silica, both were about twice as far off as predicting no change. Against internal photoemission, the conduction edges of insulators other than silica lay 0.5 eV too low on silicon, on average, and 0.5 eV too high on germanium. Barriers for holes were 0.7 eV too high on average, and Al₂O₃'s and HfO₂'s on silicon 0.9 to 2.3 eV too high. Nine of the alloy channels weren't compared, SiGe among them. The channel's gap, which the barrier for electrons subtracts, is unchecked, as are the density, the permittivity and the bonds.", "properties": {}}, "caveats": ["The potential feels no long-range field, and it sets where the ions near the interface end up, and so the interface's dipole. Melting eight pairs again in r²SCAN moved their mean barriers by up to 0.7 eV, and the standard errors leave that out.", "A stack has a gap if r²SCAN gives it over 0.3 eV at its one k-point. The others are averaged in, and the mean is unsound if they are the majority.", "By our own rule, a cell is partly crystallised if its cations' strongest Bragg peak is over half a perfect crystal's. Glassy ones have 0.15 to 0.4 of it, and some lie between.", "The hybrid's gaps of these glasses can miss those of real films by about 2 eV either way. Silica's is 9.9 eV against a measured 8.9 (Afanas'ev and Stesmans, 2000)."], "against_photoemission": "This very pair wasn't compared. In the check's Al₂O₃ on Si, the insulator's conduction edge over the channel's valence edge is 1.37 eV below the median of 4 series of measurements (whose values span 0.6 eV), and the barrier for holes is 1.87 eV above the median of 6 series of measurements (whose values span 1.0 eV). This design may miss by another amount.", "this_stack": {"electron_barrier_ev": null, "hole_barrier_ev": null, "r2scan_gap_at_one_k_point_ev": 0.977}, "mean_of_all_stacks": {"electron_barrier_ev": null, "hole_barrier_ev": null, "percent_with_a_gap": 90.0}, "partly_crystallised": false, "strongest_bragg_peak_of_the_cations": 0.165, "mean_atom_of_the_channel_faces": {"bonds_to_insulator_anions": 2.0, "bonds_to_insulator_cations": 0.0, "bonds_along_the_face": 0.0, "share_with_under_four_bonds": 0.0}, "largest_force_left_ev_angstrom": 0.056, "quench_ps": 13.8, "structure_from_learned_potential": {"lattice_angstrom": [[10.99, 0.0, 0.0], [0.0, 10.99, 0.0], [0.0, 0.0, 30.73]], "sites_fractional": [["Si", 0.967, 0.9687, 0.4461], ["Si", 0.2796, 0.2669, 0.4521], ["Si", 0.9735, 0.4715, 0.448], ["Si", 0.277, 0.7801, 0.447], ["Si", 0.4794, 0.9847, 0.4553], ["Si", 0.7805, 0.2583, 0.4513], ["Si", 0.4817, 0.4768, 0.4483], ["Si", 0.7673, 0.752, 0.4564], ["Ge", 0.1254, 0.3647, 0.4071], ["Si", 0.3808, 0.1243, 0.4063], ["Ge", 0.1218, 0.8712, 0.403], ["Si", 0.3802, 0.6275, 0.4052], ["Ge", 0.6272, 0.3635, 0.407], ["Si", 0.8762, 0.1216, 0.4028], ["Ge", 0.6215, 0.8671, 0.4108], ["Si", 0.8734, 0.6224, 0.4058], ["Si", 0.0009, 0.2462, 0.3585], ["Ge", 0.2499, 0.004, 0.359], ["Si", 0.9979, 0.7445, 0.3584], ["Ge", 0.2482, 0.5015, 0.3603], ["Si", 0.5011, 0.2464, 0.359], ["Ge", 0.7442, 0.9963, 0.36], ["Si", 0.5019, 0.7494, 0.3594], ["Ge", 0.7466, 0.498, 0.3596], ["Si", 0.1236, 0.1264, 0.3129], ["Si", 0.3764, 0.3736, 0.3129], ["Si", 0.1236, 0.6264, 0.3129], ["Si", 0.3764, 0.8736, 0.3129], ["Si", 0.6236, 0.1264, 0.3129], ["Si", 0.8764, 0.3736, 0.3129], ["Si", 0.6236, 0.6264, 0.3129], ["Si", 0.8764, 0.8736, 0.3129], ["Si", 0.9986, 0.0014, 0.2692], ["Si", 0.2514, 0.2486, 0.2692], ["Si", 0.9986, 0.5014, 0.2692], ["Si", 0.2514, 0.7486, 0.2692], ["Si", 0.4986, 0.0014, 0.2692], ["Si", 0.7514, 0.2486, 0.2692], ["Si", 0.4986, 0.5014, 0.2692], ["Si", 0.7514, 0.7486, 0.2692], ["Ge", 0.1236, 0.3736, 0.2245], ["Si", 0.3764, 0.1264, 0.2245], ["Ge", 0.1236, 0.8736, 0.2245], ["Si", 0.3764, 0.6264, 0.2245], ["Ge", 0.6236, 0.3736, 0.2245], ["Si", 0.8764, 0.1264, 0.2245], ["Ge", 0.6236, 0.8736, 0.2245], ["Si", 0.8764, 0.6264, 0.2245], ["Si", 0.9986, 0.2486, 0.1788], ["Ge", 0.2514, 0.0014, 0.1788], ["Si", 0.9986, 0.7486, 0.1788], ["Ge", 0.2514, 0.5014, 0.1788], ["Si", 0.4986, 0.2486, 0.1788], ["Ge", 0.7514, 0.0014, 0.1788], ["Si", 0.4986, 0.7486, 0.1788], ["Ge", 0.7514, 0.5014, 0.1788], ["Si", 0.1236, 0.1264, 0.1341], ["Si", 0.3764, 0.3736, 0.1341], ["Si", 0.1236, 0.6264, 0.1341], ["Si", 0.3764, 0.8736, 0.1341], ["Si", 0.6236, 0.1264, 0.1341], ["Si", 0.8764, 0.3736, 0.1341], ["Si", 0.6236, 0.6264, 0.1341], ["Si", 0.8764, 0.8736, 0.1341], ["Si", 0.9946, 0.0043, 0.0904], ["Si", 0.2495, 0.2565, 0.0918], ["Si", 0.9971, 0.5038, 0.0928], ["Si", 0.2593, 0.747, 0.0876], ["Si", 0.4914, 0.0068, 0.0913], ["Si", 0.7512, 0.2526, 0.0875], ["Si", 0.4998, 0.5017, 0.0863], ["Si", 0.7465, 0.7554, 0.093], ["Ge", 0.1201, 0.3805, 0.0488], ["Si", 0.3816, 0.146, 0.0474], ["Ge", 0.1243, 0.8783, 0.0483], ["Si", 0.3863, 0.6276, 0.037], ["Ge", 0.6247, 0.375, 0.0381], ["Si", 0.8836, 0.1353, 0.0425], ["Ge", 0.611, 0.8717, 0.0493], ["Si", 0.8894, 0.6472, 0.0525], ["Si", 0.0177, 0.2574, 0.9975], ["Ge", 0.2222, 0.0429, 0.0108], ["Si", 0.0296, 0.738, 0.0012], ["Ge", 0.2296, 0.5093, 0.9982], ["Si", 0.5261, 0.2179, 0.9942], ["Ge", 0.738, 0.0018, 0.0069], ["Si", 0.5305, 0.7456, 0.9923], ["Ge", 0.7609, 0.5405, 0.0046], ["O", 0.8604, 0.5798, 0.9584], ["Al", 0.6605, 0.0898, 0.5288], ["O", 0.8506, 0.3998, 0.7884], ["O", 0.415, 0.2201, 0.7067], ["Al", 0.338, 0.4906, 0.6684], ["Al", 0.807, 0.401, 0.8444], ["O", 0.5291, 0.0399, 0.5011], ["O", 0.6403, 0.6377, 0.7486], ["O", 0.1171, 0.629, 0.9838], ["Al", 0.1487, 0.305, 0.6243], ["O", 0.4323, 0.7082, 0.6867], ["Al", 0.7993, 0.7432, 0.9473], ["O", 0.7148, 0.9383, 0.5458], ["O", 0.491, 0.0807, 0.7793], ["O", 0.0324, 0.7555, 0.8653], ["Al", 0.9929, 0.5418, 0.6705], ["O", 0.4804, 0.2439, 0.9467], ["Al", 0.4513, 0.922, 0.7613], ["Al", 0.5246, 0.9567, 0.6581], ["Al", 0.7593, 0.2989, 0.7532], ["O", 0.0286, 0.026, 0.4889], ["Al", 0.913, 0.0948, 0.7526], ["O", 0.6974, 0.6273, 0.8326], ["O", 0.4794, 0.7591, 0.8497], ["Al", 0.8045, 0.9495, 0.6786], ["O", 0.2865, 0.9751, 0.9661], ["Al", 0.4837, 0.8608, 0.8943], ["O", 0.6649, 0.4545, 0.5739], ["O", 0.1256, 0.9462, 0.898], ["O", 0.2578, 0.4116, 0.955], ["Al", 0.1626, 0.2918, 0.8223], ["Al", 0.9947, 0.0383, 0.6316], ["O", 0.7903, 0.3148, 0.6412], ["O", 0.5424, 0.5209, 0.4929], ["O", 0.2712, 0.3795, 0.8534], ["O", 0.541, 0.2729, 0.64], ["Al", 0.7248, 0.7866, 0.7531], ["Al", 0.1686, 0.8386, 0.8569], ["O", 0.1089, 0.3878, 0.779], ["O", 0.7902, 0.9979, 0.7356], ["O", 0.6692, 0.6786, 0.9806], ["O", 0.2819, 0.3495, 0.6542], ["O", 0.0291, 0.5346, 0.4948], ["O", 0.3996, 0.999, 0.8915], ["Al", 0.3029, 0.7142, 0.7223], ["Al", 0.2028, 0.3459, 0.9056], ["O", 0.0995, 0.4944, 0.896], ["O", 0.672, 0.007, 0.646], ["O", 0.6579, 0.1778, 0.5788], ["Al", 0.9408, 0.1536, 0.8609], ["O", 0.6322, 0.3979, 0.7471], ["Al", 0.1852, 0.9728, 0.7094], ["O", 0.9674, 0.5592, 0.7244], ["O", 0.1313, 0.6015, 0.5614], ["O", 0.2564, 0.7086, 0.8644], ["O", 0.8146, 0.7904, 0.8012], ["O", 0.3714, 0.3826, 0.4603], ["O", 0.1832, 0.8121, 0.7063], ["Al", 0.1244, 0.0428, 0.7911], ["Al", 0.8634, 0.6768, 0.8418], ["O", 0.8752, 0.3697, 0.466], ["Al", 0.2084, 0.6596, 0.6053], ["O", 0.7601, 0.794, 0.6946], ["Al", 0.2522, 0.0355, 0.9157], ["Al", 0.9289, 0.2609, 0.6674], ["O", 0.6024, 0.8643, 0.7826], ["Al", 0.0742, 0.9619, 0.5366], ["O", 0.9566, 0.8063, 0.9604], ["O", 0.4331, 0.3202, 0.5584], ["O", 0.8613, 0.0991, 0.6593], ["O", 0.8312, 0.7663, 0.8929], ["O", 0.6511, 0.3908, 0.8325], ["O", 0.3103, 0.0129, 0.739], ["O", 0.6377, 0.8874, 0.8773], ["Al", 0.5713, 0.3169, 0.5818], ["O", 0.3728, 0.7719, 0.7698], ["O", 0.9194, 0.4327, 0.5686], ["Al", 0.6993, 0.1711, 0.6412], ["Al", 0.6498, 0.2234, 0.8423], ["Al", 0.6296, 0.8261, 0.5753], ["O", 0.2444, 0.2194, 0.5], ["Al", 0.0571, 0.4601, 0.548], ["O", 0.2136, 0.9878, 0.5567], ["O", 0.3744, 0.8814, 0.4655], ["O", 0.9875, 0.5868, 0.8171], ["O", 0.263, 0.5532, 0.7156], ["Al", 0.2652, 0.9988, 0.609], ["O", 0.9576, 0.9949, 0.5776], ["O", 0.1127, 0.1483, 0.9841], ["O", 0.8981, 0.2415, 0.7264], ["O", 0.8143, 0.249, 0.8624], ["O", 0.7469, 0.9196, 0.9549], ["O", 0.5555, 0.6838, 0.5668], ["O", 0.6191, 0.6306, 0.6498], ["Al", 0.4162, 0.3816, 0.827], ["Al", 0.5553, 0.6081, 0.7021], ["O", 0.4821, 0.2499, 0.8492], ["O", 0.5434, 0.9546, 0.7138], ["O", 0.2258, 0.1646, 0.7962], ["O", 0.8648, 0.8665, 0.465], ["Al", 0.7647, 0.6961, 0.6482], ["O", 0.4823, 0.4679, 0.6908], ["O", 0.9961, 0.8059, 0.5368], ["O", 0.8592, 0.5055, 0.8804], ["Al", 0.9782, 0.4869, 0.773], ["O", 0.2788, 0.1912, 0.907], ["Al", 0.6328, 0.5797, 0.5322], ["O", 0.0424, 0.1905, 0.633], ["Al", 0.3833, 0.209, 0.6482], ["O", 0.5178, 0.8447, 0.6172], ["Al", 0.4827, 0.686, 0.6229], ["O", 0.4838, 0.799, 0.9473], ["O", 0.9752, 0.0992, 0.8073], ["O", 0.2271, 0.8149, 0.6154], ["O", 0.0351, 0.3925, 0.6584], ["O", 0.347, 0.5882, 0.6211], ["O", 0.271, 0.1785, 0.6037], ["O", 0.3555, 0.3446, 0.7741], ["O", 0.0702, 0.2525, 0.8679], ["O", 0.2061, 0.7322, 0.4896], ["O", 0.8512, 0.5643, 0.6421], ["O", 0.9539, 0.8866, 0.6568], ["Al", 0.9689, 0.8693, 0.9018], ["Al", 0.4539, 0.1619, 0.8971], ["Al", 0.957, 0.4801, 0.9239], ["Al", 0.2467, 0.4647, 0.764], ["O", 0.6618, 0.198, 0.7066], ["O", 0.0931, 0.6507, 0.6471], ["Al", 0.8616, 0.872, 0.5608], ["O", 0.1849, 0.9135, 0.8099], ["O", 0.1647, 0.3597, 0.5695], ["O", 0.1509, 0.9952, 0.6532], ["Al", 0.6348, 0.0724, 0.7474], ["Al", 0.5467, 0.3201, 0.703], ["Al", 0.125, 0.6032, 0.8507], ["Al", 0.3674, 0.6731, 0.8205], ["Al", 0.6233, 0.5214, 0.795], ["O", 0.4649, 0.5334, 0.8131], ["O", 0.6276, 0.1209, 0.8889], ["Al", 0.8059, 0.4417, 0.605], ["O", 0.7756, 0.7826, 0.5995], ["O", 0.2334, 0.5826, 0.802], ["O", 0.6306, 0.1149, 0.9913], ["Al", 0.6391, 0.7836, 0.8322], ["O", 0.7357, 0.6872, 0.5046], ["O", 0.9726, 0.3456, 0.958], ["O", 0.74, 0.1845, 0.4941], ["Al", 0.7258, 0.999, 0.9022], ["Al", 0.1025, 0.8137, 0.6552], ["O", 0.7126, 0.1728, 0.7885], ["Al", 0.2901, 0.2615, 0.5517], ["O", 0.8877, 0.0169, 0.8903], ["Al", 0.0803, 0.6828, 0.5151], ["Al", 0.3618, 0.1679, 0.7593], ["O", 0.0596, 0.0335, 0.737], ["O", 0.3965, 0.0396, 0.6427]]}, "structure_after_r2scan": {"lattice_angstrom": [[10.99, 0.0, 0.0], [0.0, 10.99, 0.0], [0.0, 0.0, 30.73]], "sites_fractional": [["Si", 0.9659, 0.9675, 0.4439], ["Si", 0.2771, 0.2664, 0.4493], ["Si", 0.9696, 0.4694, 0.4456], ["Si", 0.2728, 0.7775, 0.4445], ["Si", 0.4764, 0.982, 0.4526], ["Si", 0.7766, 0.2552, 0.4485], ["Si", 0.4793, 0.4759, 0.4457], ["Si", 0.7658, 0.7499, 0.4534], ["Ge", 0.1226, 0.3642, 0.4058], ["Si", 0.3795, 0.1239, 0.4051], ["Ge", 0.1201, 0.8707, 0.4014], ["Si", 0.3786, 0.6271, 0.4039], ["Ge", 0.6246, 0.3625, 0.4055], ["Si", 0.8754, 0.1203, 0.4014], ["Ge", 0.6194, 0.8649, 0.4097], ["Si", 0.8727, 0.6211, 0.4042], ["Si", 0.9994, 0.2452, 0.3574], ["Ge", 0.2499, 0.0035, 0.358], ["Si", 0.997, 0.7436, 0.3573], ["Ge", 0.2476, 0.5005, 0.3593], ["Si", 0.4994, 0.2451, 0.3578], ["Ge", 0.7433, 0.9947, 0.3591], ["Si", 0.5002, 0.7483, 0.3583], ["Ge", 0.746, 0.4965, 0.3585], ["Si", 0.1236, 0.1264, 0.3129], ["Si", 0.3764, 0.3736, 0.3129], ["Si", 0.1236, 0.6264, 0.3129], ["Si", 0.3764, 0.8736, 0.3129], ["Si", 0.6236, 0.1264, 0.3129], ["Si", 0.8764, 0.3736, 0.3129], ["Si", 0.6236, 0.6264, 0.3129], ["Si", 0.8764, 0.8736, 0.3129], ["Si", 0.9986, 0.0014, 0.2692], ["Si", 0.2514, 0.2486, 0.2692], ["Si", 0.9986, 0.5014, 0.2692], ["Si", 0.2514, 0.7486, 0.2692], ["Si", 0.4986, 0.0014, 0.2692], ["Si", 0.7514, 0.2486, 0.2692], ["Si", 0.4986, 0.5014, 0.2692], ["Si", 0.7514, 0.7486, 0.2692], ["Ge", 0.1236, 0.3736, 0.2245], ["Si", 0.3764, 0.1264, 0.2245], ["Ge", 0.1236, 0.8736, 0.2245], ["Si", 0.3764, 0.6264, 0.2245], ["Ge", 0.6236, 0.3736, 0.2245], ["Si", 0.8764, 0.1264, 0.2245], ["Ge", 0.6236, 0.8736, 0.2245], ["Si", 0.8764, 0.6264, 0.2245], ["Si", 0.9986, 0.2486, 0.1788], ["Ge", 0.2514, 0.0014, 0.1788], ["Si", 0.9986, 0.7486, 0.1788], ["Ge", 0.2514, 0.5014, 0.1788], ["Si", 0.4986, 0.2486, 0.1788], ["Ge", 0.7514, 0.0014, 0.1788], ["Si", 0.4986, 0.7486, 0.1788], ["Ge", 0.7514, 0.5014, 0.1788], ["Si", 0.1236, 0.1264, 0.1341], ["Si", 0.3764, 0.3736, 0.1341], ["Si", 0.1236, 0.6264, 0.1341], ["Si", 0.3764, 0.8736, 0.1341], ["Si", 0.6236, 0.1264, 0.1341], ["Si", 0.8764, 0.3736, 0.1341], ["Si", 0.6236, 0.6264, 0.1341], ["Si", 0.8764, 0.8736, 0.1341], ["Si", 0.9947, 0.003, 0.0898], ["Si", 0.2507, 0.2556, 0.0909], ["Si", 0.9989, 0.5018, 0.0922], ["Si", 0.2581, 0.7474, 0.0873], ["Si", 0.4925, 0.0054, 0.0909], ["Si", 0.751, 0.2513, 0.0868], ["Si", 0.5001, 0.5005, 0.0857], ["Si", 0.7473, 0.7541, 0.0923], ["Ge", 0.1201, 0.3777, 0.0467], ["Si", 0.3823, 0.143, 0.0461], ["Ge", 0.1229, 0.8764, 0.0469], ["Si", 0.3854, 0.6269, 0.0362], ["Ge", 0.6231, 0.3718, 0.0365], ["Si", 0.8822, 0.1325, 0.0411], ["Ge", 0.6108, 0.8698, 0.048], ["Si", 0.8892, 0.6442, 0.0514], ["Si", 0.0183, 0.251, 0.9957], ["Ge", 0.2241, 0.0391, 0.0093], ["Si", 0.0287, 0.7332, 1.0], ["Ge", 0.2302, 0.5084, 0.9968], ["Si", 0.5262, 0.2144, 0.992], ["Ge", 0.7357, 0.0005, 0.0055], ["Si", 0.5296, 0.7428, 0.9914], ["Ge", 0.7597, 0.537, 0.0043], ["O", 0.8555, 0.5711, 0.9562], ["Al", 0.6581, 0.0851, 0.5266], ["O", 0.8451, 0.3967, 0.7867], ["O", 0.4065, 0.2151, 0.7043], ["Al", 0.3326, 0.4851, 0.6668], ["Al", 0.8008, 0.3957, 0.8429], ["O", 0.5277, 0.0346, 0.4984], ["O", 0.6352, 0.6311, 0.7467], ["O", 0.1161, 0.6262, 0.981], ["Al", 0.1429, 0.2985, 0.6219], ["O", 0.4254, 0.7007, 0.6848], ["Al", 0.7968, 0.7373, 0.9465], ["O", 0.7114, 0.9333, 0.5442], ["O", 0.4859, 0.0759, 0.7767], ["O", 0.0303, 0.7498, 0.8648], ["Al", 0.9873, 0.5352, 0.6685], ["O", 0.4783, 0.2409, 0.9444], ["Al", 0.4467, 0.916, 0.7596], ["Al", 0.5182, 0.9511, 0.6562], ["Al", 0.7543, 0.2946, 0.752], ["O", 0.0255, 0.023, 0.4873], ["Al", 0.9051, 0.0898, 0.7513], ["O", 0.692, 0.6187, 0.831], ["O", 0.4771, 0.753, 0.8478], ["Al", 0.7984, 0.944, 0.6767], ["O", 0.2848, 0.97, 0.964], ["Al", 0.4806, 0.855, 0.8927], ["O", 0.6603, 0.4489, 0.5713], ["O", 0.1209, 0.9436, 0.8961], ["O", 0.2575, 0.4137, 0.9522], ["Al", 0.1577, 0.286, 0.8208], ["Al", 0.9895, 0.0322, 0.6302], ["O", 0.7855, 0.308, 0.6383], ["O", 0.5404, 0.5178, 0.4904], ["O", 0.2674, 0.3729, 0.8513], ["O", 0.5347, 0.2661, 0.6373], ["Al", 0.719, 0.7802, 0.7518], ["Al", 0.1648, 0.8352, 0.8558], ["O", 0.1044, 0.3832, 0.7774], ["O", 0.784, 0.9927, 0.7333], ["O", 0.6669, 0.6736, 0.9791], ["O", 0.2758, 0.3455, 0.6512], ["O", 0.0259, 0.5301, 0.4925], ["O", 0.395, 0.9933, 0.8893], ["Al", 0.297, 0.7079, 0.7211], ["Al", 0.2016, 0.3433, 0.9045], ["O", 0.0957, 0.4885, 0.8932], ["O", 0.6659, 0.0004, 0.6437], ["O", 0.6544, 0.1726, 0.5763], ["Al", 0.9354, 0.1473, 0.8597], ["O", 0.6266, 0.3915, 0.7448], ["Al", 0.1784, 0.9662, 0.7084], ["O", 0.9621, 0.5515, 0.7224], ["O", 0.128, 0.5965, 0.5592], ["O", 0.2534, 0.7054, 0.8624], ["O", 0.8061, 0.7828, 0.8006], ["O", 0.3677, 0.3829, 0.4568], ["O", 0.1777, 0.8054, 0.7043], ["Al", 0.115, 0.0373, 0.7899], ["Al", 0.858, 0.6677, 0.8416], ["O", 0.8701, 0.368, 0.4624], ["Al", 0.2036, 0.654, 0.6037], ["O", 0.7559, 0.7879, 0.6931], ["Al", 0.2479, 0.0325, 0.9145], ["Al", 0.9229, 0.2544, 0.6653], ["O", 0.5973, 0.8583, 0.7807], ["Al", 0.0698, 0.9574, 0.535], ["O", 0.9547, 0.7994, 0.9587], ["O", 0.4286, 0.3111, 0.5553], ["O", 0.8552, 0.093, 0.6568], ["O", 0.8271, 0.7591, 0.8916], ["O", 0.6456, 0.3834, 0.83], ["O", 0.3057, 0.006, 0.7366], ["O", 0.6343, 0.8824, 0.8756], ["Al", 0.5659, 0.3109, 0.5795], ["O", 0.3685, 0.7663, 0.768], ["O", 0.9136, 0.4303, 0.5659], ["Al", 0.6928, 0.1651, 0.6395], ["Al", 0.6451, 0.2158, 0.8407], ["Al", 0.6251, 0.8218, 0.574], ["O", 0.2406, 0.2176, 0.4969], ["Al", 0.0523, 0.456, 0.5461], ["O", 0.2097, 0.9837, 0.5546], ["O", 0.3695, 0.8803, 0.462], ["O", 0.984, 0.5856, 0.8146], ["O", 0.2585, 0.5466, 0.7142], ["Al", 0.2589, 0.9932, 0.6073], ["O", 0.9539, 0.9889, 0.5759], ["O", 0.1145, 0.1437, 0.9813], ["O", 0.8908, 0.2358, 0.7241], ["O", 0.8091, 0.2434, 0.8601], ["O", 0.7457, 0.9139, 0.9536], ["O", 0.5524, 0.6792, 0.5647], ["O", 0.6139, 0.6256, 0.6482], ["Al", 0.4127, 0.3744, 0.8252], ["Al", 0.5493, 0.6015, 0.7004], ["O", 0.478, 0.2423, 0.8471], ["O", 0.5376, 0.9485, 0.7116], ["O", 0.2172, 0.1592, 0.7929], ["O", 0.8625, 0.8651, 0.4609], ["Al", 0.7598, 0.6899, 0.6468], ["O", 0.4778, 0.4612, 0.688], ["O", 0.9906, 0.8012, 0.5341], ["O", 0.8582, 0.501, 0.8777], ["Al", 0.974, 0.483, 0.7716], ["O", 0.2758, 0.1875, 0.9047], ["Al", 0.6298, 0.5763, 0.53], ["O", 0.0369, 0.1842, 0.6311], ["Al", 0.3771, 0.204, 0.6459], ["O", 0.5114, 0.8388, 0.6153], ["Al", 0.4779, 0.6803, 0.6213], ["O", 0.4835, 0.7929, 0.9455], ["O", 0.9665, 0.0929, 0.8056], ["O", 0.2191, 0.8095, 0.613], ["O", 0.0284, 0.3866, 0.6554], ["O", 0.3423, 0.5825, 0.6189], ["O", 0.264, 0.1739, 0.6016], ["O", 0.3507, 0.338, 0.7723], ["O", 0.0647, 0.2446, 0.8652], ["O", 0.2011, 0.729, 0.4869], ["O", 0.8459, 0.5581, 0.6399], ["O", 0.9478, 0.8804, 0.6546], ["Al", 0.9648, 0.8636, 0.901], ["Al", 0.4506, 0.1561, 0.8957], ["Al", 0.9542, 0.4732, 0.9223], ["Al", 0.2429, 0.4595, 0.7632], ["O", 0.6539, 0.1911, 0.7038], ["O", 0.0872, 0.6441, 0.645], ["Al", 0.8576, 0.8662, 0.5598], ["O", 0.1743, 0.9064, 0.8076], ["O", 0.1578, 0.3527, 0.5668], ["O", 0.1451, 0.9886, 0.6518], ["Al", 0.6291, 0.0668, 0.7452], ["Al", 0.5397, 0.3133, 0.7014], ["Al", 0.1203, 0.6006, 0.8492], ["Al", 0.3636, 0.6684, 0.8191], ["Al", 0.6176, 0.5155, 0.7932], ["O", 0.4589, 0.5269, 0.8104], ["O", 0.6239, 0.1143, 0.8868], ["Al", 0.8007, 0.4358, 0.6027], ["O", 0.7706, 0.7759, 0.5977], ["O", 0.2285, 0.5789, 0.8004], ["O", 0.6299, 0.1104, 0.9857], ["Al", 0.6379, 0.7784, 0.8308], ["O", 0.7316, 0.6845, 0.5012], ["O", 0.9747, 0.3371, 0.9549], ["O", 0.7351, 0.1806, 0.491], ["Al", 0.7215, 0.9928, 0.9016], ["Al", 0.0964, 0.8076, 0.6536], ["O", 0.7077, 0.1671, 0.786], ["Al", 0.2841, 0.2554, 0.5494], ["O", 0.883, 0.0105, 0.8883], ["Al", 0.0771, 0.6785, 0.5134], ["Al", 0.3551, 0.161, 0.7571], ["O", 0.0524, 0.0287, 0.7352], ["O", 0.3915, 0.0346, 0.6396]]}, "definitions": "The barrier for holes is the channel's valence edge less the insulator's, and that for electrons is the insulator's conduction edge less the channel's. By our own rule, the glass's valence edge passes over one filled level for every 20 anions, which in oxides usually puts it 0.2 to 0.7 eV under the highest, and with nitrogen can put it further. Its conduction edge passes over up to as many empty levels that are spread over fewer than ten atoms.", "notes_on_the_results": {"why_null": "On silicon, melts by this potential put the conduction edges of Al₂O₃, AlN and ZrO₂ 0.9 to 1.7 eV below those from internal photoemission. Si₃Ge wasn't compared, but its faces are mostly silicon, so its barriers are left null too where the cations are mostly Al or mostly Zr."}, "run_times": ["r²SCAN and HSE06 on the channel's crystal in our DFT code (8 atoms): 120 s on 16 vCPUs (Intel Xeon).", "melt, quench and vibrations of the glass with PET-MAD, 6 runs (125 atoms): 1,840 to 2,189 s each on 4 vCPUs (Intel Xeon).", "r²SCAN relaxation of the glass in our DFT code, 6 runs (125 atoms): 111 to 282 s each on 16 vCPUs (AMD EPYC, Intel Xeon).", "levels of the glass in our DFT code, once with HSE06 and twice with dielectric-dependent PBE0, 6 runs (125 atoms): 141 to 354 s each on 16 vCPUs (AMD EPYC, Intel Xeon).", "melt and quench of the insulator on the channel with PET-MAD, 10 runs (244 atoms): 630 to 5,012 s each on 16 vCPUs (AMD EPYC, Intel Xeon).", "r²SCAN relaxation of the stack in our DFT code, 10 runs (244 atoms): 83 to 312 s each on 16 vCPUs (AMD EPYC, Intel Xeon)."]}